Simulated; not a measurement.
{"formula": "BaZrWO6", "space_group": "P-31c", "property": "effective masses", "method": {"name": "r²SCAN without spin–orbit coupling or phonons, as the bare bands' conductivity masses, averaged over each edge's carriers at 300 K", "program": "The DFT code and BoltzTraP2 26.3.1"}, "notes": ["A carrier's mass is the harmonic mean over directions.", "The distance to the next band is the least at one k-point, among the states within 0.1 eV of the edge.", "Spin–orbit coupling on its heavy atoms can change the masses markedly.", "The remaining notes are on the crystal's structure and ground state.", "In a wide-gap oxide of Ti, V, Nb, Ta, Mo or W, the gap in r²SCAN is typically 0 to 15% below the measured edge of absorption, by our tests."], "caution": "Some of these results are doubtful; see the notes after them.", "values": {"electron_mass_mₑ": 3.4, "electron_masses_by_direction_mₑ": {"in the ab plane": 3.5, "along c": 3.2}, "electron_density_of_states_mass_mₑ": 3.2, "effective_density_of_conduction_states_at_300_K_per_cm3": 1.4e+20, "conduction_bottom_at": "Γ", "distance_to_the_next_conduction_band_eV": 0.04, "hole_mass_mₑ": 1.4, "hole_masses_by_direction_mₑ": {"in the ab plane": 1.3, "along c": 1.6}, "hole_density_of_states_mass_mₑ": 1.3, "effective_density_of_valence_states_at_300_K_per_cm3": 3.7e+19, "valence_top_at": "Γ", "distance_to_the_next_valence_band_eV": 0.18}, "structure": {"cell": {"a": 5.416, "c": 11.268}, "sites": [["Ba", "2b", 0, 0, 0], ["Zr", "2c", "1/3", "2/3", 0.25], ["W", "2d", "2/3", "1/3", 0.25], ["O", "12i", 0.0226, 0.4018, 0.6517]], "relaxed_in": "r²SCAN", "starting_structure": "a calculated one from the Alexandria database"}, "ground_state": {"method": "r²SCAN", "program": "dft", "energy_above_hull_meV_per_atom": 91, "magnetic_order": "none"}, "notes_on_the_results": {"on_the_method": {"known_error": "We have no test on bands as narrow as its electrons', whose masses depend strongly on the functional, and whose real carriers often hop as small polarons, while in our tests the holes' masses of nine semiconductors were 13% off HSE06's."}}, "run_times": {"this_property": ["r²SCAN single point with band energies, 2 runs (18 atoms, 48 k-points): 15 s (bands at 26 k-points) and 19 s (bands at 35 k-points) on 4 vCPUs (AMD EPYC).", "r²SCAN single point with band energies, 3 runs (18 atoms, 48 k-points): from 15 s (bands at 171 k-points) to 39 s (bands at 320 k-points) on 16 vCPUs (AMD EPYC), summing to 76 s.", "BoltzTraP2, band interpolation and Boltzmann transport (18 atoms, 12 bands, 208 irreducible k-points): 9 s on 4 vCPUs (AMD EPYC).", "Together these used 23 vCPU-minutes."]}}